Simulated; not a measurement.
{"formula": "KNaSi2O5", "space_group": "P2_1/c", "property": "refractive index and optical absorption", "method": {"name": "r²SCAN by independent particles, moved to HSE06's gap, without excitons, local fields, phonons or spin–orbit coupling", "program": "dft", "known_error": "In our tests on 54 crystals with direct gaps over 1.2 eV, it missed the refractive index measured below the gap by 3% on average, while Abbe numbers were about a quarter too high, and absorption near the edge was often only half the measured."}, "notes": ["The onsets share the error of HSE06's gap. In our tests on 19 crystals other than halides to which it gave over 6 eV, HSE06 missed the measured gap, mostly an edge of absorption, by 0.65 eV on average, and was usually too narrow.", "The remaining notes are on the crystal's structure and ground state.", "The gap in r²SCAN is typically 20 to 30% too narrow, by our tests."], "structure": {"cell": {"a": 4.842, "b": 13.576, "c": 7.419, "beta": 91.31}, "sites": [["K", "4e", 0.2001, 0.2009, 0.2868], ["Na", "4e", 0.277, 0.5939, 0.9749], ["Si", "4e", 0.1951, 0.0488, 0.7824], ["Si", "4e", 0.2983, 0.6305, 0.5138], ["O", "4e", 0.1297, 0.5694, 0.6683], ["O", "4e", 0.2197, 0.7416, 0.4913], ["O", "4e", 0.2495, 0.0743, 0.5793], ["O", "4e", 0.2518, 0.5695, 0.3213], ["O", "4e", 0.3731, 0.1146, 0.9305]], "relaxed_in": "r²SCAN", "starting_structure": "a measured one from the Crystallography Open Database"}, "values": {"refractive_index_at_long_wavelengths": 1.54, "electronic_permittivity": 2.37, "refractive_index_at_589_nm": 1.55, "refractive_index_at_589_nm_by_polarisation": {"along a": 1.55, "along b": 1.55, "along c": 1.56}, "birefringence_at_long_wavelengths": 0.011, "birefringence_at_589_nm": 0.011, "abbe_number": 74, "onset_of_direct_absorption_at_1_per_μm_eV": 6.75, "onset_above_band_gap_eV": 0.34, "onset_of_direct_absorption_at_10_per_μm_eV": 8.35, "direct_absorption_at_589_nm_per_μm": 0, "efficiency_of_an_ideal_solar_cell_0.5_μm_thick_by_direct_absorption_percent": 0.0}, "ground_state": {"method": "r²SCAN", "program": "dft", "energy_above_hull_meV_per_atom": 0, "magnetic_order": "none"}, "notes_on_the_results": {"notes": ["Every transition is moved up by 1.05 eV, which makes the least direct gap 6.42 eV, as in HSE06. That is also its band gap.", "The transition across r²SCAN's least direct gap, at Γ, is weak: its Kane energy 2|p|²/m is 0.30 eV, as a mean over polarisations. The first transition at that point whose mean Kane energy is 1 eV or more lies 0.32 eV higher.", "Direct absorption that is under 1 per μm, but can still matter in a thick piece, begins at the least direct gap of 6.42 eV.", "Some polarisation reaches 1 per μm at 6.62 eV, and at 6.84 eV all of them do, a spread of 0.22 eV. The first polarisation lies along c and the last along b, 90° apart.", "Up to 13 eV, the mean ε₂, smoothed, has a peak of 2.3 at 11.3 eV."]}, "run_times": {"this_property": ["HSE06 single point with band energies (36 atoms, 12 k-points, bands at 6 k-points): 39 s on 16 vCPUs (AMD EPYC).", "r²SCAN single point with independent-particle optics, 2 runs (36 atoms, 40 k-points): 23 s (1 k-point for the optics, 67 empty bands) and 4.2 min (106 empty bands) on 16 vCPUs (AMD EPYC).", "Together these used 83 vCPU-minutes."]}}